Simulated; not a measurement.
{"property": "XPS core-level shifts at a defect", "host": "fluorite CaF₂", "formula": "CaF2", "space_group": "Fm-3m", "defect": "a vacancy of Ca next to an interstitial F", "symbol": "v_Ca–F_i(-1)", "charge": -1, "series": ["Core-level shifts of the host's atoms around native defects in fluorite CaF₂"], "method": "Every value is calculated by DFT, and not measured, in the plane-wave PAW program VASP 6.6.1. The cell has 120 sites, on a lattice from r²SCAN in our DFT code, with one mean-value k-point, a cutoff of 410 eV and the PAW files Ca_sv and F. The start is the lowest state of this charge in an earlier search of many sites, shapes and spins, in r²SCAN and HSE06. Its relaxation is in the meta-GGA r²SCAN, as a closed shell. That state's bonds, charges and core levels are used to choose at most three atoms, within 5.5 Å of the defect. On that structure, r²SCAN, the screened hybrid HSE06 and the GGA PBEsol give each one's binding energy as the difference of two total energies (ΔSCF), without and with a whole core hole. Its electron leaves the cell, the valence electrons relax, and the atoms and the other core electrons are held. The hole has no spin, and there is no spin–orbit coupling. Such an energy holds a constant of the PAW file, so only its shift is given, from a reference in the same supercell. Our own code aligns each cell with the perfect one by its far atoms' core levels, and takes out the potential of a charged defect's images, as Kumagai and Oba's point charges (Phys. Rev. B 89, 195205) in the crystal's calculated static permittivity. Bader charges are from critic2, with the smooth valence density summed in the whole density's basins, so they can differ from all-electron ones. The warm-ups start from neutral atoms' density, which in a charged cell draws a harmless warning from VASP's mixer (BRMIX).", "definitions": "A positive shift is to a higher binding energy. It's that between two peaks of one sample, with one Fermi level, in the limit of few defects. A defect that moves the Fermi level also moves all the peaks together, which isn't counted. A charged defect's own potential is counted, with no screening by free carriers or by a nearby defect of the other sign. The initial-state part is from the Kohn–Sham core level in the ground state, and the screening part is the rest, which is negative where the electrons screen the hole better than at the reference. The final state is the one that an SCF with a closed shell reached, and there are no satellites, widths or intensities. Few atoms lie beside a dilute defect, so a shift doesn't show that its peak could be seen. A small v is a vacancy.", "lab_check": "This method missed its lab check, whose mark was a mean miss of 25%. On 36 shifts of a host's atom with one or two known bonds changed, r²SCAN's mean miss was 0.63 eV, or 56% of the measured shifts' mean size (59% in HSE06 and 52% in PBEsol). Of the 34 that were measured at 0.3 eV or more, it gave 33 the right sign and 1 almost no shift, but it gave the smaller shift of Si–H in silicon the wrong sign. All are lines of O, C, Si, Ge or As, so no metal's line was checked, and none was measured at a lone defect in a bulk crystal. They are of the same bond at a surface, at an interface or in a film, where its strain, screening and charge differ. Our shift was too large in 13 of the 14 where our defect was charged (mostly O–H), and too small in 15 of the 22 where it was neutral. On 6 shifts between two forms of a guest, mostly in heavily doped or implanted samples, r²SCAN's mean miss was 2.55 eV (89%), with every sign right. Most of that miss is from two shifts in SiO₂ between forms of opposite charge, which it made about 2.5 times too large.", "known_error": "In our tests in r²SCAN, a cell about twice as large moved 35 shifts at 16 charged defects by a mean 0.02 eV (1.5% of their mean size) and at most 0.08, and 12 shifts at 6 neutral ones by a mean 0.04 eV (6%) and at most 0.15, at a deep defect in silicon. A cutoff of 600 eV with harder PAW files for the light elements moved 20 shifts by a mean 0.01 eV (0.7%). Like atoms' core levels in the perfect cells differ by up to 0.04 eV, and mostly by under 0.01, so a shift of under 0.1 eV means little. Searching 61 defects again, with three times the random moves, found a lower state at 7 of their 183 stable charges (4%).", "lines": [{"line": "F 1s", "atom": "F1", "which": "part of the defect itself, on no site of F's own or sharing one", "neighbours_in_r²SCAN": "1 F at 1.43 Å", "Bader_charge_in_r²SCAN_e": 0.07, "against": "the line of F in the perfect crystal", "no_value": {"r²SCAN": "With the core hole, the electrons didn't pass our tests of convergence."}}, {"line": "Ca 2p", "atom": "Ca12", "which": "the Ca whose bonds the defect changes most, or one of several such, which is on or near a site of its own, 3.7 Å from the nearest part of the defect", "neighbours_in_r²SCAN": "8 F at 2.22 to 2.74 Å", "Bader_charge_in_r²SCAN_e": 1.68, "against": "the line of Ca in the perfect crystal", "shift_eV": {"r²SCAN": -0.44, "HSE06": -0.41, "PBEsol": -0.44}, "agreement_between_methods": "The three methods agree on the sign. They span 0.03 eV, or 7% of their mean size.", "parts_in_r²SCAN_eV": {"initial_state": -0.4, "screening": -0.04}, "alignment_and_images_included_in_r²SCAN_eV": -0.51, "reference_sites_in_r²SCAN": [{"neighbours": "8 F at 2.35 Å", "Bader_charge_e": 1.69}]}, {"line": "F 1s", "atom": "F2", "which": "of the F at and around the defect, the one with the largest initial-state shift, which is bonded to the defect's own F", "neighbours_in_r²SCAN": "1 F at 1.43 Å and 3 Ca at 2.73 to 2.74 Å", "Bader_charge_in_r²SCAN_e": -0.13, "against": "the line of F in the perfect crystal", "note": "With the hole the lowest empty level lies only 0.03 eV in r²SCAN above the highest filled one, at this k-point, and the far atoms feel only part of the charge that they do of a hole in the perfect crystal (52% in r²SCAN). So some charge may have fallen towards that hole, or another final state may lie close by, and this shift is less sure.", "shift_eV": {"r²SCAN": 2.25}, "no_value": {"HSE06": "With the core hole, the electrons didn't pass our tests of convergence.", "PBEsol": "With the core hole, the far atoms feel about half of the usual charge or less, by a rough test of ours. So unless a filled defect level is only polarised, the valence band may have given the defect much of an electron, leaving a hole spread over the cell, whose energy this cell can't give."}, "parts_in_r²SCAN_eV": {"initial_state": 4.66, "screening": -2.41}, "alignment_and_images_included_in_r²SCAN_eV": -0.53, "reference_sites_in_r²SCAN": [{"neighbours": "4 Ca at 2.35 Å", "Bader_charge_e": -0.85}]}], "structure_in_r²SCAN": {"shape": "One F lies 0.36 Å from an 8-fold site of Ca, with 1 F at 1.43 Å.", "largest_force_eV_per_Å": 0.03, "triplet_above_the_closed_shell_at_this_structure_and_k_point_eV": 2.35, "nearest_and_most_shifted_atoms": {"columns": "atom, x, y and z (Å from the defect's middle), Bader charge (e), and initial-state shift (eV; Ca 2p and F 1s) from its own site in the perfect crystal, or for one of the defect's own atoms from its reference", "rows": ["F1 0.000 0.000 0.000 +0.07 +4.09", "F2 0.824 -0.820 0.826 -0.13 +4.66", "F3 1.354 -1.351 -1.744 -0.82 -1.02", "F4 -1.746 -1.335 1.370 -0.82 -1.01", "F5 1.346 1.748 1.359 -0.82 -1.03", "F6 -1.685 -1.281 -1.699 -0.82 -1.19", "F7 1.296 1.697 -1.679 -0.83 -1.21", "F8 -1.698 1.698 1.303 -0.82 -1.21", "F9 -1.652 1.666 -1.627 -0.82 -1.16", "Ca10 2.573 -2.567 -0.333 +1.68 -0.38", "Ca11 -0.343 -2.565 2.587 +1.68 -0.39", "Ca12 2.576 0.356 2.579 +1.68 -0.40", "Ca13 -2.908 -2.462 -0.200 +1.69 -0.61", "Ca14 2.483 0.220 -2.907 +1.69 -0.63", "Ca15 -0.208 -2.481 -2.915 +1.69 -0.62", "Ca16 2.483 2.924 -0.196 +1.69 -0.62"]}, "primitive_cell_Å": ["2.7193 -2.7193 0.0000", "-2.7193 0.0000 -2.7193", "2.7193 2.7193 0.0000"], "supercell_matrix": [[-4, -3, -1], [-2, 2, 1], [-2, -3, -4]], "nearest_image_Å": 12.8}, "run_times": ["r²SCAN relaxation in VASP, with core levels and a triplet's single point (120 atoms): 994 s on 16 vCPUs (AMD EPYC).", "r²SCAN relaxation of the perfect cell in VASP, with core levels (120 atoms): 213 s on 16 vCPUs (AMD EPYC).", "r²SCAN single point in VASP, and its Bader charges in critic2, 2 runs (120 atoms): 173 to 225 s each on 16 vCPUs (AMD EPYC, Intel Xeon).", "r²SCAN single points without a core hole and with each, in VASP, from a semilocal warm-up, 3 runs (120 atoms): 444 to 2,745 s each on 16 vCPUs (AMD EPYC, Intel Xeon).", "HSE06 single point without a core hole, in VASP, from a semilocal warm-up, 2 runs (120 atoms): 795 to 981 s each on 16 vCPUs (AMD EPYC).", "HSE06 single point with a core hole, in VASP, from a semilocal warm-up, 4 runs (120 atoms): 547 to 10,498 s each on 16 vCPUs (AMD EPYC, Intel Xeon).", "PBEsol single points without a core hole and with each, in VASP, from a semilocal warm-up, 3 runs (120 atoms): 162 to 1,191 s each on 16 vCPUs (AMD EPYC, Intel Xeon).", "PBEsol single point without a core hole, in VASP, from a semilocal warm-up (120 atoms): 163 s on 16 vCPUs (AMD EPYC)."]}